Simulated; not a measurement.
{"formula": "HfNiB4", "space_group": "Pbam", "property": "relaxed structure and formation energy", "method": {"name": "r²SCAN", "program": "dft", "known_error": "On alloys and other crystals with few anions or none in our tests, it missed measured formation enthalpies by 0.05 eV per atom and volumes by 1.5% on average. Its competing phases and elements may have used any of our builds. Put on one zero, their energies agreed within 0.13 meV per atom in nine of ten, but about one magnetic run in fifty ended in another state."}, "notes": ["A learned potential took the relaxation's first steps, and DFT finished it. No distortion of lower symmetry was looked for, except any that an order of spins or orbitals brings, so the crystal may be unstable against one.", "The values with spin–orbit coupling rest on a further run, with no atom moved. All the others leave it out.", "The hull is built from a list of measured and predicted phases of these elements, in the same method. Most of those were relaxed by a learned potential and then loosely by DFT, which in a few left the potential's cell as it was.", "In our tests the cohesive energies of 22 transition metals missed by 0.4 eV per atom on average, and a compound carries its elements' errors in proportion.", "The states at the Fermi level are averaged over about 0.1 eV.", "A label such as B1 counts that element's sites, in the structure's order.", "The formation energy is relative to hcp Hf, ferromagnetic fcc Ni and α-rhombohedral B.", "Our list of phases has no other structure of this formula, so none was compared."], "values": {"formation_energy_eV_per_atom": -0.568, "energy_above_hull_meV_per_atom": 49, "cohesive_energy_eV_per_atom": 6.53, "band_gap_eV": 0.0, "states_at_fermi_level_per_eV_per_atom": 0.29, "unenhanced_sommerfeld_coefficient_mJ_per_K2_per_mol_of_atoms": 0.69, "density_g_per_cm3": 8.91, "volume_Å3_per_atom": 8.71, "magnetic_order": "none", "formation_energy_with_spin_orbit_eV_per_atom": -0.565, "band_gap_with_spin_orbit_eV": 0.0, "states_at_fermi_level_with_spin_orbit_per_eV_per_atom": 0.3, "dimensions_of_bonding": 3, "is_polar": false, "nearest_neighbours_Å": {"B–B": 1.69, "Ni–B": 2.16, "Hf–B": 2.48}, "neighbours": {"Hf": "14 B at 2.48 to 2.62 Å, 4 Ni at 2.90 to 3.02 Å and 5 Hf (2 at 3.25, 2 at 3.62 and 1 at 3.68 Å)", "Ni": "10 B at 2.16 to 2.24 Å, 1 Ni at 2.51 Å and 4 Hf at 2.90 to 3.02 Å", "B1": "3 B (1 at 1.70, 1 at 1.71 and 1 at 1.82 Å), 2 Ni at 2.21 Å and 4 Hf (2 at 2.52 and 2 at 2.62 Å)", "B2": "3 B (1 at 1.70, 1 at 1.71 and 1 at 1.73 Å), 4 Ni (2 at 2.22 and 2 at 2.24 Å) and 2 Hf at 2.48 Å", "B3": "3 B (1 at 1.69, 1 at 1.70 and 1 at 1.79 Å), 2 Ni at 2.20 Å and 4 Hf (2 at 2.58 and 2 at 2.62 Å)", "B4": "3 B (1 at 1.70, 1 at 1.79 and 1 at 1.82 Å), 2 Ni at 2.16 Å and 4 Hf (2 at 2.56 and 2 at 2.61 Å)"}, "lowest_mixture_of_other_formulas": [{"formula": "HfB2", "space_group": "P6/mmm", "share_of_atoms": 0.5, "formation_energy_eV_per_atom": -1.07, "structure_is_from": "the Materials Project"}, {"formula": "Ni4B3", "space_group": "Pnma", "share_of_atoms": 0.292, "formation_energy_eV_per_atom": -0.283, "structure_is_from": "the Materials Project"}, {"formula": "B", "share_of_atoms": 0.208}], "energy_above_that_mixture_meV_per_atom": 49}, "structure": {"cell": {"a": 5.757, "b": 11.171, "c": 3.252}, "sites": [["Hf", "4g", 0.1256, 0.1517, 0], ["Ni", "4g", 0.1336, 0.4114, 0], ["B", "4h", 0.0264, 0.6943, 0.5], ["B", "4h", 0.117, 0.5489, 0.5], ["B", "4h", 0.133, 0.9682, 0.5], ["B", "4h", 0.2109, 0.8132, 0.5]], "relaxed_in": "r²SCAN", "before_relaxation": {"source": "a calculated one from the Alexandria database", "space_group": "Pbam", "cell": {"a": 5.769, "b": 11.202, "c": 3.272}, "sites": [["Hf", "4g", 0.1264, 0.1515, 0], ["Ni", "4g", 0.1344, 0.4111, 0], ["B", "4h", 0.0255, 0.6947, 0.5], ["B", "4h", 0.1165, 0.5491, 0.5], ["B", "4h", 0.1331, 0.9682, 0.5], ["B", "4h", 0.2103, 0.8131, 0.5]]}}, "notes_on_the_results": {"notes": ["The relaxed crystal is itself among the listed phases, one from Alexandria.", "No lower state came from starting with parallel or opposed spins. The first, coarse run had moments, which died in the relaxation."]}, "run_times": {"relaxation_and_ground_state": ["The learned potential PET-OMat, first guess at the structure, which DFT may not use (24 atoms): 8 s on 4 vCPUs (AMD EPYC).", "r²SCAN single point, 2 runs (24 atoms): 17 s (40 k-points, spin-polarised) and 31 s (144 k-points, light settings) on 4 vCPUs.", "r²SCAN single point, 9 runs: from 8 s (24 atoms, 144 k-points, spin-polarised, light settings) to 46 s (48 atoms, 72 k-points, spin-polarised, light settings) on 16 vCPUs, summing to 3.5 min.", "r²SCAN relaxation, 3 runs (24 atoms): from 24 s (396 k-points, 4 steps) to 64 s (180 k-points, spin-polarised, 6 steps) on 16 vCPUs (Intel Xeon), summing to 2.1 min.", "r²SCAN single point with band energies (24 atoms, 216 k-points, bands at 203 k-points): 13 s on 16 vCPUs (AMD EPYC).", "r²SCAN single point with density of states (24 atoms, 135 k-points, 1,080-point k-mesh for the density of states): 36 s on 16 vCPUs (Intel Xeon).", "r²SCAN+SOC single point with density of states (24 atoms, 135 k-points, 1,080-point k-mesh for the density of states): 98 s on 16 vCPUs (Intel Xeon).", "Together these used 2.2 vCPU-hours."]}}